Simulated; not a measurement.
{"formula": "Mg2Pd3O8", "space_group": "C2/m", "property": "dielectric response", "method": {"name": "r²SCAN perturbation theory, at 0 K", "program": "dft", "known_error": "In our tests against measurements, in r²SCAN, electronic permittivities over 5, in transition metals' compounds, were typically 16% too high (12 crystals), and static ones under 20 in those compounds were 13% off (10, mostly measured at room temperature)."}, "notes": ["In our tests on crystals that have gaps under 1.5 eV and no Pb or Bi, the electronic permittivity was up to 40% off.", "The indices and the reflectance, at normal incidence, hold well below the gap and above the vibrations, and the polarisability is by Clausius and Mossotti's relation. A single permittivity is a mean over directions, and the single index and the reflectance follow from the mean electronic permittivity. The principal indices are listed lowest first, and the birefringence is their spread.", "Tensors have x along a and y in the plane of a and b, and a Born tensor is that of the atom at its site's listed position, with a row for each direction of the field. An element's sites are numbered in the structure's order.", "The listed frequencies are harmonic, at Γ and transverse, with each degenerate set given once. Stability away from Γ wasn't calculated.", "The remaining notes are on the crystal's structure and ground state.", "In our tests on compounds of Rh, Ir, Pd, Pt or Au with oxygen or a halogen, the gap in r²SCAN was typically 30 to 50% narrower than HSE06's, which may itself be too wide."], "caution": "Some of these results are doubtful; see the notes after them.", "structure": {"cell": {"a": 9.783, "b": 5.93, "c": 5.168, "beta": 101.35}, "sites": [["Mg", "4i", 0.294, 0, 0.9124], ["Pd", "2a", 0, 0, 0], ["Pd", "4h", 0, 0.252, 0.5], ["O", "4i", 0.1061, 0, 0.3696], ["O", "4i", 0.3928, 0, 0.6151], ["O", "8j", 0.122, 0.228, 0.8628]], "relaxed_in": "r²SCAN", "starting_structure": "a calculated one from the Alexandria database"}, "values": {"static_permittivity": 10.7, "electronic_permittivity": 6.78, "ionic_permittivity": 3.91, "refractive_index": 2.6, "principal_refractive_indices": [2.189, 2.761, 2.814], "birefringence": 0.624, "reflectance_below_the_gap": 0.198, "electronic_polarisability_Å3_per_formula_unit": 23.1, "static_permittivity_tensor": [[8.39, 0, 0.34], [0, 11.2, 0], [0.34, 0, 12.4]], "electronic_permittivity_tensor": [[4.82, 0, -0.3], [0, 7.62, 0], [-0.3, 0, 7.89]], "born_charges_e": [{"site": "Mg", "mean": 2.35, "tensor": [[2.9, 0, 0.2], [0, 1.96, 0], [0.3, 0, 2.2]]}, {"site": "Pd1", "mean": 2.8, "tensor": [[1.61, 0, -1.15], [0, 2.51, 0], [-1.72, 0, 4.28]]}, {"site": "Pd2", "mean": 3.17, "tensor": [[1.1, 0, -0.22], [0, 4.63, 0], [0.03, 0, 3.79]]}, {"site": "O1", "mean": -1.74, "tensor": [[-0.63, 0, 0.44], [0, -2.4, 0], [0.18, 0, -2.19]]}, {"site": "O2", "mean": -1.7, "tensor": [[-1.32, 0, 0.63], [0, -2.61, 0], [0.7, 0, -1.16]]}, {"site": "O3", "mean": -1.74, "tensor": [[-1.43, -0.55, -0.24], [-0.63, -1.42, 0.17], [-0.17, 0.54, -2.39]]}], "infrared_active_frequencies_cm-1": [183, 212, 241, 267, 280, 326, 357, 385, 460, 510, 521, 533, 555, 563, 563, 577, 588, 665], "permittivity_that_each_adds": [0.06, 0.04, 0.49, 0.17, 0.29, 0.26, 0.1, 0.0, 0.09, 0.65, 0.0, 0.1, 0.64, 0.05, 0.16, 0.33, 0.3, 0.17], "other_optical_frequencies_cm-1": [196, 215, 236, 276, 303, 317, 355, 366, 422, 475, 505, 507, 532, 553, 571, 591, 616, 676], "highest_polar_longitudinal_frequency_cm-1": 710}, "ground_state": {"method": "r²SCAN", "program": "dft", "energy_above_hull_meV_per_atom": 32, "magnetic_order": "none"}, "notes_on_the_results": {"notes": ["The k-mesh may be coarse for the vibrations. It wasn't refined further, since a small error in their forces would change the static permittivity by under 4%.", "Of the 3.91 that the ions add to the mean permittivity, 0.65 comes from the vibration at 510 cm⁻¹ (kinetic energy 84% O and 12% Pd), 0.64 from that at 555 cm⁻¹ (83% O and 16% Pd) and 0.49 from that at 241 cm⁻¹ (62% Mg and 30% Pd). The polar vibrations' mean frequency, weighted by what each adds and taken over inverse squares, is 377 cm⁻¹. That leaves out those under 212 cm⁻¹, which together add only 0.06.", "The lowest optical vibration's kinetic energy is 58% Pd and 38% O, and the highest one's 93% O.", "The structure's symmetry forbids piezoelectricity."]}, "run_times": {"this_property": ["r²SCAN DFPT Γ-point phonons, permittivity and Born charges with their ground state (13 atoms, 120 k-points, further k-points of its own for the field's response): 41 s on 16 vCPUs (AMD EPYC)."]}}